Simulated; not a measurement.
{"formula": "YCuO3", "space_group": "Pbcm", "property": "electronic permittivity and Born charges", "method": {"name": "HSE06 perturbation theory, with the ions held, on the structure from r²SCAN", "program": "dft", "known_error": "In our tests of HSE06 on 19 crystals without moments, the electronic permittivity was typically 2% from the measured one, and at worst 35% too low."}, "notes": ["The indices and the reflectance, at normal incidence, hold well below the gap and above the vibrations, and the polarisability is by Clausius and Mossotti's relation. A single permittivity is a mean over directions, and the single index and the reflectance follow from the mean electronic permittivity. The principal indices are listed lowest first, and the birefringence is their spread.", "Tensors have x along a and y in the plane of a and b, and a Born tensor is that of the atom at its site's listed position, with a row for each direction of the field. An element's sites are numbered in the structure's order.", "The structure's stability wasn't tested in HSE06.", "The remaining notes are on the crystal's structure and ground state.", "In our tests on oxides and fluorides of Cu or Ag that is beyond divalent, the gap in r²SCAN was typically 45 to 65% narrower than HSE06's, which may itself be too wide."], "caution": "Some of these results are doubtful; see the notes after them.", "values": {"electronic_permittivity": 5.23, "refractive_index": 2.29, "principal_refractive_indices": [1.999, 2.268, 2.562], "birefringence": 0.562, "reflectance_below_the_gap": 0.153, "electronic_polarisability_Å3_per_formula_unit": 8.43, "electronic_permittivity_tensor": [[4.0, 0, 0], [0, 5.14, 0], [0, 0, 6.56]], "born_charges_e": [{"site": "Y", "mean": 4.06, "tensor": [[4.02, 0.82, 0], [0.02, 4.12, 0], [0, 0, 4.03]]}, {"site": "Cu", "mean": 1.86, "tensor": [[0.91, -0.37, 0], [-0.94, 1.68, 0], [0, 0, 2.98]]}, {"site": "O1", "mean": -1.73, "tensor": [[-1.03, 0, 0], [0, -1.88, -0.55], [0, -1.08, -2.27]]}, {"site": "O2", "mean": -2.09, "tensor": [[-1.95, 0.15, -0.32], [-0.25, -1.96, -0.42], [-0.67, -0.61, -2.37]]}]}, "structure": {"cell": {"a": 3.749, "b": 12.207, "c": 5.274}, "sites": [["Y", "4d", 0.2442, 0.0823, 0.25], ["Cu", "4d", 0.4153, 0.8266, 0.25], ["O", "4c", 0.3449, 0.25, 0], ["O", "8e", 0.2454, 0.5814, 0.5114]], "relaxed_in": "r²SCAN", "starting_structure": "a calculated one from the Alexandria database"}, "ground_state": {"method": "r²SCAN", "program": "dft", "energy_above_hull_meV_per_atom": 8, "magnetic_order": "none"}, "notes_on_the_results": {"notes": ["Where the gap without exact exchange is narrow or closed, as it is here, HSE06's electronic permittivity can be far off.", "The remaining notes are on the crystal's structure and ground state.", "Only estimates put some other structures of this formula higher, so one may still be lower. They rest partly on a stored DFT result in the DFT code's r²SCAN+rVV10, shifted by a fit to the scale of the DFT code's r²SCAN, and partly on structures that a learned potential relaxed, and DFT didn't."]}, "run_times": {"this_property": ["HSE06 single point (20 atoms, 24 k-points): 16 s on 16 vCPUs (AMD EPYC).", "HSE06 DFPT permittivity and Born charges with their ground state (20 atoms, 24 k-points): 11 min on 16 vCPUs (AMD EPYC).", "Together these used 2.9 vCPU-hours."]}}